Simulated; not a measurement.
{"formula": "C12H14CoLiN10O2", "space_group": "C2/c", "property": "band gap", "method": {"name": "HSE06, without phonons or spin–orbit coupling, but for the values that name the coupling", "program": "dft", "known_error": "In our tests on eight compounds of Cr, Fe, Co or Ni without moments, HSE06's gap was always wider than the measured one, by 0.5 to 2.3 eV, about as much as it lay above plain r²SCAN's."}, "notes": ["If this gap lies between the filled and the empty d levels of Co, HSE06 may overstate it, since in pyrite it sets such levels over 1 eV farther apart than GW does (Zhang and Jiang, 2021, Front. Chem. 9, 747972).", "Coordinates of k are in the reciprocal axes of the conventional cell."], "values": {"band_gap_eV": 6.07, "gap_type": "indirect", "valence_top_at": "zone-boundary point k = (1, 0, 0)", "conduction_bottom_at": "Γ", "least_direct_gap_eV": 6.11, "least_direct_gap_at": "Γ", "band_gap_with_spin_orbit_eV": 6.07}, "structure": {"cell": {"a": 15.427, "b": 7.603, "c": 16.709, "beta": 113.52}, "sites": [["Li", "4e", 0, 0.3596, 0.25], ["Co", "4a", 0, 0, 0], ["C", "8f", 0.0094, 0.1479, 0.0924], ["C", "8f", 0.0194, 0.1871, 0.9366], ["C", "8f", 0.1308, 0.033, 0.5493], ["C", "8f", 0.1555, 0.4731, 0.5825], ["C", "8f", 0.189, 0.0348, 0.3482], ["C", "8f", 0.2273, 0.0534, 0.2881], ["O", "8f", 0.106, 0.4777, 0.7948], ["N", "8f", 0.0136, 0.2326, 0.1517], ["N", "8f", 0.0342, 0.3004, 0.8972], ["N", "8f", 0.1763, 0.4521, 0.6671], ["N", "8f", 0.2126, 0.048, 0.5777], ["N", "8f", 0.2365, 0.4824, 0.5722], ["H", "8f", 0.0813, 0.4004, 0.8283], ["H", "8f", 0.0861, 0.4817, 0.5311], ["H", "8f", 0.1167, 0.0334, 0.3416], ["H", "8f", 0.1294, 0.4443, 0.6968], ["H", "8f", 0.1671, 0.4829, 0.3382], ["H", "8f", 0.1948, 0.0694, 0.2185], ["H", "8f", 0.2431, 0.4884, 0.5136]], "relaxed_in": "r²SCAN+rVV10", "starting_structure": "a measured one from the Crystallography Open Database"}, "ground_state": {"method": "r²SCAN+rVV10", "program": "dft", "energy_above_hull_meV_per_atom": 202, "band_gap_eV": 4.7, "magnetic_order": "none"}, "notes_on_the_results": {"notes": ["Spin–orbit coupling doesn't change the gap in r²SCAN on this structure, and so is taken not to change HSE06's."]}, "run_times": {"this_property": ["HSE06 single point with band energies (80 atoms, 9 k-points, bands at 5 k-points): 45 s on 32 vCPUs (AMD EPYC).", "r²SCAN single point, 2 runs (80 atoms): 11 s (15 k-points) and 18 s (50 k-points) on 16 vCPUs (AMD EPYC).", "r²SCAN single point with band energies, 2 runs (80 atoms, 15 k-points): 12 s (bands at 5 k-points) and 28 s (bands at 41 k-points) on 16 vCPUs (AMD EPYC).", "r²SCAN+SOC single point with band energies (80 atoms, 15 k-points, with a search for the band edges over many further k-points): 37 s on 16 vCPUs (AMD EPYC).", "Together these used 52 vCPU-minutes.", "Of these, the runs added for a study of the band edges with spin–orbit coupling (methods run: r²SCAN, r²SCAN+SOC) used 28 vCPU-minutes.", "A calculation may also rest on runs that weren't added for it."]}}